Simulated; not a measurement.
{"formula": "Sc3Pt4Sn4", "space_group": "Immm", "property": "electric field gradients and quadrupole couplings", "method": {"name": "r²SCAN", "program": "dft", "known_error": "These runs use's own PAW data, which differ from the ground state's."}, "notes": ["The gradients are for atoms at rest. Vzz is the tensor's principal value of largest size. A coupling is the size of eQVzz/h, for the isotope's tabulated quadrupole moment Q (Stone, IAEA, INDC(NDS)-0833, 2021). A site's number counts its element's sites in the structure's order.", "Spin–orbit coupling is left out, which can move the gradients at and beside Pt and Sn. In our tests it moved some heavy elements' by next to nothing, and Bi's in Bi₂Se₃ by over half.", "We haven't compared a gradient at Pt with measurement, so the known error doesn't cover it."], "caution": "Some of these results are doubtful; see the notes after them.", "values": {"sites": {"Sc1": {"Vzz_1e21_V_per_m2": 0.82, "asymmetry": 0.28, "isotope": "45Sc", "quadrupole_coupling_size_MHz": 4.35, "highest_NQR_line_MHz": 0.925}, "Sc2": {"Vzz_1e21_V_per_m2": -0.36, "asymmetry": 0.85, "isotope": "45Sc", "quadrupole_coupling_size_MHz": 1.92, "highest_NQR_line_MHz": 0.381}, "Pt": {"Vzz_1e21_V_per_m2": -10.4, "asymmetry": 0.15, "Vzz_axis": "at 28° to its shortest bond (to Sn)"}, "Sn1": {"Vzz_1e21_V_per_m2": 12.3, "asymmetry": 0.64}, "Sn2": {"Vzz_1e21_V_per_m2": 8.79, "asymmetry": 0.88}}}, "structure": {"cell": {"a": 4.243, "b": 7.34, "c": 14.224}, "sites": [["Sc", "2a", 0, 0, 0], ["Sc", "4j", 0.5, 0, 0.3702], ["Pt", "8l", 0, 0.2924, 0.3231], ["Sn", "4h", 0, 0.1953, 0.5], ["Sn", "4i", 0, 0, 0.2129]], "relaxed_in": "r²SCAN", "starting_structure": "a guess, made by putting other elements into a known structure and scaling its cell"}, "ground_state": {"method": "r²SCAN", "program": "dft", "energy_above_hull_meV_per_atom": 223, "magnetic_order": "none"}, "notes_on_the_results": {"notes": ["Among the atoms of Pt, Vzz lies along 2 different directions.", "By Löwdin's projections in the DFT code, Pt's d orbitals hold 9.09 electrons, and dxy + dx²−y² − (dxz + dyz)/2 − dz² is −0.02, with z along the axis of Vzz. These counts move charge from anions to cations, so they compare only between sites with like neighbours, and to about 0.03 electron. A positive imbalance makes Vzz more positive, but uneven p orbitals, which aren't counted, often outweigh it.", "The gradient at Pt is what is left of large parts that cancel.", "At Sc1, Sc2, Sn1 and Sn2, a coarser mesh of k-points may change the gradient by up to a quarter, or by 0.04 × 10²¹ V/m² where it is small.", "Where the asymmetry is near 1, Vzz's sign and axis say little."]}, "run_times": {"this_property": ["r²SCAN single point with electric field gradients (11 atoms, 960 k-points): 80 s on 4 vCPUs (Intel Xeon).", "r²SCAN single point with electric field gradients on a coarser k-mesh as a check (11 atoms, 432 k-points): 65 s on 4 vCPUs (Intel Xeon).", "r²SCAN single point (11 atoms, 432 k-points): 52 s on 4 vCPUs (Intel Xeon).", "Together these used 13 vCPU-minutes."]}}